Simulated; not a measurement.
{"formula": "CsGaS2", "space_group": "C2/c", "property": "large polarons", "method": {"name": "r²SCAN+rVV10, by Fröhlich's model and Feynman's solution of it, from the band masses, the Born charges and the vibrations at Γ, with the response to a field in r²SCAN", "program": "dft", "known_error": "In our tests on six simple semiconductors and halides, the electrons' coupling lay within 20% of the value that follows from measurements in five (listed by Devreese, arXiv:cond-mat/0004497) and was half of it in CuCl (whose measured phonon we took from memory), and holes, edges of d or f bands and compounds of Pb, Bi or Po weren't tested."}, "notes": ["Masses are in electron masses, at the polar phonons' energy from each band edge, and α is the Fröhlich coupling. The model leaves out short-range forces, which can trap a carrier whatever its α.", "Here k is in the reciprocal vectors of the cell that is given.", "The remaining notes are on the crystal's structure and ground state.", "A real form can lie above another if it is made at high pressure or temperature. DFT can also misrank two forms, as r²SCAN puts rutile above anatase, and hcp Co above bcc.", "The gap in r²SCAN+rVV10 is typically 20 to 30% too narrow, by our tests."], "values": {"electron_frohlich_coupling": null, "electron_polaron_binding_meV": null, "electron_polaron_mass_m_e": null, "hole_frohlich_coupling": 5.65, "hole_polaron_binding_meV": null, "hole_polaron_mass_m_e": null, "mean_longitudinal_polar_phonon_meV": 22}, "structure": {"cell": {"a": 7.338, "b": 12.148, "c": 5.9, "beta": 113.45}, "sites": [["Cs", "4e", 0, 0.1443, 0.25], ["Ga", "4e", 0, 0.5033, 0.25], ["S", "8f", 0.1829, 0.3983, 0.0956]], "relaxed_in": "r²SCAN+rVV10", "starting_structure": "a measured one from the Crystallography Open Database"}, "ground_state": {"method": "r²SCAN+rVV10", "program": "dft", "energy_above_hull_meV_per_atom": 26, "magnetic_order": "none"}, "notes_on_the_results": {"notes": ["ε∞ is 3.66 and ε₀ is 7.19, and 1/ε∞ − 1/ε₀, as a mean over directions, is 0.133. The longitudinal polar modes that screen most lie between 10 and 47 meV. One mean stands for them only roughly.", "Electrons, at a point near k = (0.67, 0, −0.34): the conductivity mass is 0.72, and α uses ⟨√m⟩² = 0.80. Summed over the polar modes, α is 3.20, and with a mean phonon of 21 meV the length √(ħ/2mω) is 15.0 Å. The polaron is bound by 70.8 meV, and its mass is 1.6. With the band's anisotropy, the coupling adds to the polaron's mass, to first order, as α = 3.62 would in a round band. By direction and band, the masses run from about 0.45 to 2.5 or more, so one mass stands for them only roughly. None of these numbers for the electrons counts as a value, since in r²SCAN+rVV10 another valley at a point near k = (0.36, 0, 0.34), or a flat stretch of the band, lies within 0.05 eV of their edge, and the model leaves that out.", "Holes, at a point near k = (0, 0.5, 0): the conductivity mass is 2.4, and α uses ⟨√m⟩² = 2.5. Summed over the polar modes, α is 5.65, and with a mean phonon of 21 meV the length √(ħ/2mω) is 8.5 Å. The polaron is bound by 132 meV, and its mass is 22. With the band's anisotropy, the coupling adds to the polaron's mass, to first order, as α = 7.12 would in a round band. By direction and band, the masses run from about 1.5 to 29 or more, so one mass stands for them only roughly. The polaron's binding and mass count as no value, since so strongly coupled a carrier may well trap itself and hop, which a large polaron's model doesn't describe. Another valley at a point near k = (0.26, 0, −0.54), 0.13 eV further from the gap, is left out.", "Each band within 0.12 eV of an edge is calculated out to 0.4 Å⁻¹ from it, and interpolated smoothly between the calculated directions. The conductivity mass is from the carriers' mean squared speed in those bands, by Boltzmann's weights. Their kT is set to two fifths of the phonons' energy, so that a parabolic band's current would be carried at that energy.", "For the coupling and the range of masses, a band is taken as a parabola in each direction, which understates α and the polaron's mass where it flattens further out. Where it doesn't reach the phonons' energy, the parabola is fitted where it comes nearest to that, and is rough. In the coupling, a split-off band counts by its Boltzmann factor at 300 K, or is left out if it's over 0.04 eV away and flat in some direction. A polaron's mass is the conductivity mass times the factor that Feynman's whole solution gives for the ellipsoid that best fits its band.", "The remaining notes are on the crystal's structure and ground state.", "The crystal lies 26 meV per atom above another structure of this formula, one from OQMD in space group C2/c too but with its atoms arranged differently."]}, "run_times": {"this_property": ["r²SCAN+rVV10 finite-difference Γ-point phonons with their ground state (8 atoms, 36 k-points): 28 s on 16 vCPUs (AMD EPYC).", "r²SCAN DFPT permittivity and Born charges with their ground state (8 atoms, 36 k-points, further k-points of its own for the field's response): 26 s on 4 vCPUs (Intel Xeon 6975P-C).", "r²SCAN+rVV10 single point with band energies, 2 runs (8 atoms, 36 k-points): 11 s (bands at 197 k-points) and 11 s (bands at 196 k-points) on 16 vCPUs (AMD EPYC).", "r²SCAN+rVV10 single point with band energies, 7 runs (8 atoms, 36 k-points): from 7 s (bands at 1 k-point) to 16 s (bands at 50 k-points) on 4 vCPUs (AMD EPYC), summing to 72 s.", "Together these used 20 vCPU-minutes."]}}